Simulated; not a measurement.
{"formula": "Hf4PtAl", "space_group": "I422", "property": "orbital make-up of the electronic states", "method": {"name": "r²SCAN, with Löwdin's projections of the states", "program": "our DFT code", "known_error": "In our tests on 61 crystals, our DFT code and VASP agreed within 0.05 eV on a centre and 1 point on a share nine times in ten, but another choice of orbitals often changes a share by 10 to 60% of itself, and typically moves a centre by 0.1 eV, or by 0.3 for an early metal's d and 0.7 for a metal's p."}, "notes": ["Our DFT code projects the states on free atoms' orbitals, made orthogonal by Löwdin's method, and our own script averages over energy, so counts and shares are approximate.", "A shell's centre is the mean energy of the middle 80% of its filled states, over all its element's atoms, and its marks are the means around their 10% and 90% points. Its count includes its share of the bonds, so a formally empty shell has one too.", "Energies are from the Fermi level, and states are counted down to −12 eV, or −17 for Hf 5d and Al 3p. A shell may have gaps between its marks, so its centre is a mean and needn't be a level. Weight in a distant band can pull a mark far out, and the centre too.", "Densities of states are of both spins, and are converged to about 5%, except beside narrow peaks and in dips. Those at the Fermi level are averaged over about 0.1 eV, so beside a steep edge they take in its tail.", "The rest of the states lies in shells that aren't named, such as most elements' outer s, or in no orbital, as between the atoms. Most metals' empty p shells aren't projected on, so their neighbours' counts and shares take in part of that weight.", "These states are calculated without spin–orbit coupling, which would split Hf 5d and Pt 5d."], "values": {"filled_shells": {"Hf 5d": {"electrons_per_atom": 3.0, "centre_eV": -1.65, "lower_mark_eV": -4.9, "upper_mark_eV": -0.3}, "Pt 5d": {"electrons_per_atom": 8.8, "centre_eV": -4.46, "lower_mark_eV": -5.2, "upper_mark_eV": -2.6}, "Al 3p": {"electrons_per_atom": 2.5, "centre_eV": -2.76, "lower_mark_eV": -5.7, "upper_mark_eV": -0.6}}, "states_at_the_fermi_level_per_eV_per_atom": 0.92, "mean_states_per_eV_per_atom_in_ranges_from_the_fermi_level": {"−1.5 to 0 eV": 1.1, "−0.3 to 0 eV": 0.67, "0 to 0.3 eV": 1.28, "0 to 1.5 eV": 0.71}, "shares_at_the_fermi_level_percent": {"Hf 5d": 79, "Al 3p": 6, "Pt 5d": 5, "the rest": 11}, "states_at_the_fermi_level_per_eV_per_atom_of_its_element": {"Hf 5d": 1.09, "Pt 5d": 0.25, "Al 3p": 0.32}}, "structure": {"cell": {"a": 6.716, "c": 5.266}, "sites": [["Hf", "8j", 0.3444, 0.8444, 0.25], ["Pt", "2a", 0, 0, 0], ["Al", "2b", 0, 0, 0.5]], "relaxed_in": "r²SCAN", "starting_structure": "a calculated one from the Alexandria database"}, "ground_state": {"method": "r²SCAN", "program": "our DFT code", "energy_above_hull_meV_per_atom": 56, "magnetic_order": "none"}, "notes_on_the_results": {"notes": ["Within 1.5 eV of the Fermi level the density of states, per eV and atom and averaged over about 0.1 eV, is highest (1.75) at −0.65 eV. It stays above half of that from −1.23 to −0.33 eV. Within 1.5 eV of the Fermi level it is lowest (0.21) at +0.95 eV."]}, "run_times": {"this_property": ["Our DFT code, r²SCAN single point with density of states (6 atoms, 9×9×9 k-mesh, 16×16×16 k-mesh for the density of states): 35 s on 16 vCPUs (AMD EPYC)."]}}